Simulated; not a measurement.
{"series": "elimination from an adsorbed fragment, as the cover of the other sites changes (reaction: GeH₂* → Ge* + H₂(g); crystal: Ge; face: (001)-2×1; bridging the two atoms of one dimer (Ge and Ge))", "what_changes": "the cover of the other sites", "about": "These values are gathered from the members' own records, and the series may have further members that aren't given here. A pair of members is compared in the methods that have both. The methods disagree on it if two put it in opposite orders, each by more than any stated margin, and it's otherwise too close to tell if one is within that margin. Signs are counted likewise. A percentage is null where the mean size is within the margin. Agreement between methods doesn't show that they're right.", "quantities": [{"quantity": "the barrier from the lowest earlier minimum on the surface to the saddle, in eV", "methods_and_checks": [{"for": ["H"], "about": "Plane-wave PAW DFT on slabs in the DFT code, with no zero-point terms. A learned potential proposed the structures, r²SCAN+rVV10 converged them, and any other method is a single point on those. This sort of step hasn't been checked against measurements. Where 17 of our saddles' energies from the gas were set against experiments, mostly for small molecules on silicon and metals, r²SCAN+rVV10 was off by 0.38 eV on average (70% of their mean size), and too low in 16. On the same structures the error was 0.30 eV (55%) in rev-vdW-DF2, 0.28 eV (51%) in RPBE. RPBE has no dispersion term, so can put a state that dispersion binds, as it does a large adsorbed molecule, far too high. The methods' agreement is therefore also counted without it. A value “on a cluster” is a hybrid's on the slab, corrected to the named method on a cluster that is cut from it, and so isn't independent of that hybrid's."}, {"for": ["none"], "about": "Plane-wave PAW DFT on slabs in the DFT code, with no zero-point terms. A learned potential proposed the structures, r²SCAN+rVV10 converged them, and any other method is a single point on those. This sort of step hasn't been checked against measurements. Where 17 of our saddles' energies from the gas were set against experiments, mostly for small molecules on silicon and metals, r²SCAN+rVV10 was off by 0.38 eV on average (70% of their mean size), and too low in 16. On the same structures the error was 0.30 eV (55%) in rev-vdW-DF2, 0.28 eV (51%) in RPBE. RPBE has no dispersion term, so can put a state that dispersion binds, as it does a large adsorbed molecule, far too high. The methods' agreement is therefore also counted without it."}], "members": [{"member": "H", "note": "Its own record lists a doubt.", "r²SCAN+rVV10": 1.13, "CCSD(T) on a cluster": 1.24, "HSE06-D3(BJ)": 1.13, "rev-vdW-DF2": 0.92, "RPBE": 0.97, "ωB97M-V on a cluster": 1.22}, {"member": "none", "note": "Its own record lists a doubt.", "r²SCAN+rVV10": 1.1, "HSE06-D3(BJ)": 1.1, "rev-vdW-DF2": 0.9, "RPBE": 0.95}], "agreement": {"margin": 0.03, "all methods but CCSD(T) on a cluster and RPBE and ωB97M-V on a cluster": {"on_each_member's_sign": {"agree": 2, "disagree": 0}, "on_each_pair's_order": {"agree": 0, "disagree": 0, "too_close_to_tell": 1}}, "all methods": {"on_each_member's_sign": {"agree": 2, "disagree": 0}, "on_each_pair's_order": {"agree": 0, "disagree": 0, "too_close_to_tell": 1}}, "HSE06-D3(BJ) against r²SCAN+rVV10": {"on_each_member's_sign": {"agree": 2, "disagree": 0}, "on_each_pair's_order": {"agree": 0, "disagree": 0, "too_close_to_tell": 1}, "mean_difference": 0.0, "mean_absolute_difference_as_percent_of_the_mean_size": 0.0, "mean_absolute_difference_in_changes_between_members_as_percent_of_their_mean_size": null}, "rev-vdW-DF2 against r²SCAN+rVV10": {"on_each_member's_sign": {"agree": 2, "disagree": 0}, "on_each_pair's_order": {"agree": 0, "disagree": 0, "too_close_to_tell": 1}, "mean_difference": -0.205, "mean_absolute_difference_as_percent_of_the_mean_size": 18.4, "mean_absolute_difference_in_changes_between_members_as_percent_of_their_mean_size": null}, "RPBE against r²SCAN+rVV10": {"on_each_member's_sign": {"agree": 2, "disagree": 0}, "on_each_pair's_order": {"agree": 0, "disagree": 0, "too_close_to_tell": 1}, "mean_difference": -0.155, "mean_absolute_difference_as_percent_of_the_mean_size": 13.9, "mean_absolute_difference_in_changes_between_members_as_percent_of_their_mean_size": null}}}, {"quantity": "the largest rise on the whole way from the reactants to the products, any desorption included, in eV", "methods_and_checks": [{"for": ["H"], "about": "Plane-wave PAW DFT on slabs in the DFT code, with no zero-point terms. A learned potential proposed the structures, r²SCAN+rVV10 converged them, and any other method is a single point on those. This sort of step hasn't been checked against measurements. Where 17 of our saddles' energies from the gas were set against experiments, mostly for small molecules on silicon and metals, r²SCAN+rVV10 was off by 0.38 eV on average (70% of their mean size), and too low in 16. On the same structures the error was 0.30 eV (55%) in rev-vdW-DF2, 0.28 eV (51%) in RPBE. RPBE has no dispersion term, so can put a state that dispersion binds, as it does a large adsorbed molecule, far too high. The methods' agreement is therefore also counted without it. A value “on a cluster” is a hybrid's on the slab, corrected to the named method on a cluster that is cut from it, and so isn't independent of that hybrid's."}, {"for": ["none"], "about": "Plane-wave PAW DFT on slabs in the DFT code, with no zero-point terms. A learned potential proposed the structures, r²SCAN+rVV10 converged them, and any other method is a single point on those. This sort of step hasn't been checked against measurements. Where 17 of our saddles' energies from the gas were set against experiments, mostly for small molecules on silicon and metals, r²SCAN+rVV10 was off by 0.38 eV on average (70% of their mean size), and too low in 16. On the same structures the error was 0.30 eV (55%) in rev-vdW-DF2, 0.28 eV (51%) in RPBE. RPBE has no dispersion term, so can put a state that dispersion binds, as it does a large adsorbed molecule, far too high. The methods' agreement is therefore also counted without it."}], "members": [{"member": "H", "note": "Its own record lists a doubt.", "r²SCAN+rVV10": 1.13, "CCSD(T) on a cluster": 1.24, "HSE06-D3(BJ)": 1.13, "rev-vdW-DF2": 0.92, "RPBE": 0.97, "ωB97M-V on a cluster": 1.22}, {"member": "none", "note": "Its own record lists a doubt.", "r²SCAN+rVV10": 1.1, "HSE06-D3(BJ)": 1.1, "rev-vdW-DF2": 0.9, "RPBE": 0.95}], "agreement": {"margin": 0.03, "all methods but CCSD(T) on a cluster and RPBE and ωB97M-V on a cluster": {"on_each_member's_sign": {"agree": 2, "disagree": 0}, "on_each_pair's_order": {"agree": 0, "disagree": 0, "too_close_to_tell": 1}}, "all methods": {"on_each_member's_sign": {"agree": 2, "disagree": 0}, "on_each_pair's_order": {"agree": 0, "disagree": 0, "too_close_to_tell": 1}}, "HSE06-D3(BJ) against r²SCAN+rVV10": {"on_each_member's_sign": {"agree": 2, "disagree": 0}, "on_each_pair's_order": {"agree": 0, "disagree": 0, "too_close_to_tell": 1}, "mean_difference": 0.0, "mean_absolute_difference_as_percent_of_the_mean_size": 0.0, "mean_absolute_difference_in_changes_between_members_as_percent_of_their_mean_size": null}, "rev-vdW-DF2 against r²SCAN+rVV10": {"on_each_member's_sign": {"agree": 2, "disagree": 0}, "on_each_pair's_order": {"agree": 0, "disagree": 0, "too_close_to_tell": 1}, "mean_difference": -0.205, "mean_absolute_difference_as_percent_of_the_mean_size": 18.4, "mean_absolute_difference_in_changes_between_members_as_percent_of_their_mean_size": null}, "RPBE against r²SCAN+rVV10": {"on_each_member's_sign": {"agree": 2, "disagree": 0}, "on_each_pair's_order": {"agree": 0, "disagree": 0, "too_close_to_tell": 1}, "mean_difference": -0.155, "mean_absolute_difference_as_percent_of_the_mean_size": 13.9, "mean_absolute_difference_in_changes_between_members_as_percent_of_their_mean_size": null}}}, {"quantity": "the reaction energy, in eV", "methods_and_checks": [{"for": ["H"], "about": "Plane-wave PAW DFT on slabs in the DFT code, with no zero-point terms. A learned potential proposed the structures, r²SCAN+rVV10 converged them, and any other method is a single point on those. This sort of step hasn't been checked against measurements. Where 17 of our saddles' energies from the gas were set against experiments, mostly for small molecules on silicon and metals, r²SCAN+rVV10 was off by 0.38 eV on average (70% of their mean size), and too low in 16. On the same structures the error was 0.30 eV (55%) in rev-vdW-DF2, 0.28 eV (51%) in RPBE. RPBE has no dispersion term, so can put a state that dispersion binds, as it does a large adsorbed molecule, far too high. The methods' agreement is therefore also counted without it. A value “on a cluster” is a hybrid's on the slab, corrected to the named method on a cluster that is cut from it, and so isn't independent of that hybrid's."}, {"for": ["none"], "about": "Plane-wave PAW DFT on slabs in the DFT code, with no zero-point terms. A learned potential proposed the structures, r²SCAN+rVV10 converged them, and any other method is a single point on those. This sort of step hasn't been checked against measurements. Where 17 of our saddles' energies from the gas were set against experiments, mostly for small molecules on silicon and metals, r²SCAN+rVV10 was off by 0.38 eV on average (70% of their mean size), and too low in 16. On the same structures the error was 0.30 eV (55%) in rev-vdW-DF2, 0.28 eV (51%) in RPBE. RPBE has no dispersion term, so can put a state that dispersion binds, as it does a large adsorbed molecule, far too high. The methods' agreement is therefore also counted without it."}], "members": [{"member": "H", "note": "Its own record lists a doubt.", "r²SCAN+rVV10": 0.73, "CCSD(T) on a cluster": 0.57, "HSE06-D3(BJ)": 0.69, "rev-vdW-DF2": 0.32, "RPBE": 0.28, "ωB97M-V on a cluster": 0.72}, {"member": "none", "note": "Its own record lists a doubt.", "r²SCAN+rVV10": 0.66, "HSE06-D3(BJ)": 0.62, "rev-vdW-DF2": 0.23, "RPBE": 0.18}], "agreement": {"margin": 0.03, "all methods but CCSD(T) on a cluster and RPBE and ωB97M-V on a cluster": {"on_each_member's_sign": {"agree": 2, "disagree": 0}, "on_each_pair's_order": {"agree": 1, "disagree": 0}}, "all methods": {"on_each_member's_sign": {"agree": 2, "disagree": 0}, "on_each_pair's_order": {"agree": 1, "disagree": 0}}, "HSE06-D3(BJ) against r²SCAN+rVV10": {"on_each_member's_sign": {"agree": 2, "disagree": 0}, "on_each_pair's_order": {"agree": 1, "disagree": 0}, "mean_difference": -0.04, "mean_absolute_difference_as_percent_of_the_mean_size": 5.8, "mean_absolute_difference_in_changes_between_members_as_percent_of_their_mean_size": 0.0}, "rev-vdW-DF2 against r²SCAN+rVV10": {"on_each_member's_sign": {"agree": 2, "disagree": 0}, "on_each_pair's_order": {"agree": 1, "disagree": 0}, "mean_difference": -0.42, "mean_absolute_difference_as_percent_of_the_mean_size": 60.4, "mean_absolute_difference_in_changes_between_members_as_percent_of_their_mean_size": 28.6}, "RPBE against r²SCAN+rVV10": {"on_each_member's_sign": {"agree": 2, "disagree": 0}, "on_each_pair's_order": {"agree": 1, "disagree": 0}, "mean_difference": -0.465, "mean_absolute_difference_as_percent_of_the_mean_size": 66.9, "mean_absolute_difference_in_changes_between_members_as_percent_of_their_mean_size": 42.9}}}]}